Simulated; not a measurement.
{"title": "FNO breaking the last Si–N back bond of (*N)SiF₃, on β-Si₃N₄(0001) with 6.0 NH₂ and 6.0 NH per nm² (after 2 HF)", "sort": "cleavage of the last back bond", "process": "chemical etching, by neutral molecules or atoms in a vacuum, with no ions, light or solvent", "equation": "(*N)SiF₃ + FNO(g) → *N(NO) + SiF₄(g)", "notation": "A star marks an atom that is bound to the rest of the solid, a dot a dangling bond, and (g) one molecule or atom in the gas.", "surface": "β-Si₃N₄(0001) with 6.0 NH₂ and 6.0 NH per nm². On the reacting Si atom, F took the place of NH₂. The surface had already been through (*N)₂(*NH)SiF + HF(g) → (*N)₂SiF₂···*NH₂. Then came (*N)₂SiF₂ + HF(g) → (*N)SiF₃ + *NH. Each earlier step gave the lowest such product that a search found, whatever its barrier. In the form from which the energies count, the reacting atom also has a dative bond (Si85–N148), which the step's equation leaves out.", "molecules": ["FNO, nitrosyl fluoride"], "series": [{"series": "A molecule breaks one of a surface atom's bonds (the proton's relay: none; the surface: β-Si₃N₄(0001) with 6.0 NH₂ and 6.0 NH per nm²; the site: 1; the bond: to *N (a back bond); the atom's end groups: F₃; the atom's bonds to the solid: 1; the earlier steps: 2 × HF)", "what_changes": "the etchant", "here": "FNO"}, {"series": "A molecule breaks one of a surface atom's bonds (the etchant: FNO; the proton's relay: none; the atom's end groups: F₃; the atom's bonds to the solid: 1; the earlier steps: 2 × HF; the kind of bond: one to the solid)", "what_changes": "the surface and its site", "here": "β-Si₃N₄(0001) with 6.0 NH₂ and 6.0 NH per nm²; site 1; (*N)SiF₃; bond to *N (a back bond)"}, {"series": "A molecule breaks one of a surface atom's bonds (the etchant: FNO; the proton's relay: none; the surface: β-Si₃N₄(0001) with 6.0 NH₂ and 6.0 NH per nm²; the site: 1; the atom's end groups at first: F; the kind of bond: one to the solid; the earlier steps' gas: HF)", "what_changes": "the number of earlier steps on that atom", "here": "2, (*N)SiF₃, bond to *N (a back bond)"}], "method": {"slab": "The slab was cut from the bulk crystal, with five atomic planes. Its lowest layers are held at the bulk's places, and their cut bonds are capped with H. Its top was annealed with the learned potential PET-MAD-S 1.6, and r²SCAN+rVV10 then chose among several forms. For this record DFT relaxed all but the 60 held atoms of the slab's 161 (Si₄₅N₆₈H₄₅F₃), in a periodic cell of 13.16 by 13.16 Å at 120° (1.50 nm²) that is 27.5 Å high. The cell's sides and the held atoms' places were set beforehand, with our DFT code, another plane-wave PAW code.", "dft": "Plane-wave PAW DFT in VASP 6.6.1, with a cutoff of 500 eV, the Γ point alone, Gaussian smearing of 0.01 eV and a dipole correction. Each gas is one molecule in a box, at the same cutoff. The PAW datasets are VASP's F_GW_new, H_GW, N_GW_new, O_GW_new and Si, whose projectors are applied in real space on slabs. Structures were converged on r²SCAN+rVV10's own forces, to 0.03 eV/Å unless a doubt says otherwise, by our optimiser, in which a learned potential only chooses the next point. Each energy is then a single point from a fresh start, with its total moment held at a whole number. Where a closed shell on a slab had orbitals that polarise easily, or a narrow gap, a start with opposed moments was tried too, and a triplet if that won, if the gap was narrow or, in r²SCAN+rVV10, if one atom had filled and empty levels close together. A molecule with a small gap was tried at other total moments. Other methods began from r²SCAN+rVV10's moments, and on a slab kept an open shell's total. The lowest state is given, and that search can miss a lower one. The values in HSE06-D3(BJ), rev-vdW-DF2 and RPBE are such single points on r²SCAN+rVV10's structures, and not those methods' own minima or saddles. RPBE has no dispersion term, so can put a state that dispersion binds, as it does a large adsorbed molecule, far too high. Short launches in RPBE start each run, seed its spins, and print the charges of r²SCAN+rVV10's orbitals, which they then hold still. Their energies and forces, of which VASP can warn, aren't used. HSE06's exact exchange is on VASP's coarser grid (PRECFOCK = Fast), which by an estimate puts about 1% of such cases off by 0.02 to 0.05 eV, or over 10% of a small value.", "search": "Paths were searched with the potential PET-MAD (PET-MAD-S 1.6, learned from r²SCAN without spin), with D3(BJ) added. From 1 choice of reacting atoms it relaxed 179 poses with the bonds half made, tried to climb from 28 of them to saddles, and drove the bonds from 16 other starts, and found 17 paths, repeats included. 4 of the lowest paths were then tried in DFT. The record gives one that runs downhill from the gas if there is one, and otherwise the lowest, preferring those without side reactions. Each saddle has a negative curvature in DFT, and was followed down on both sides. A lower path, or another reaction altogether, may exist. Any barrier between the gas and the path's start wasn't searched for in DFT. Beside those counts, a second search from 40 new starts, with another learned potential, offered DFT one further path. Paths that begin after some other reaction were refused. That was so for 1 of the first search's tries, so another reaction may come first. The lowest product was also sought by a second search, from new starts.", "clusters": "A value “on a cluster” is the slab's in HSE06-D3(BJ), plus the named method's less HSE06-D3(BJ)'s on H8F4N4OSi3, which is cut from each structure around the reacting atoms, with H on its 4 cut bonds. A gas is its own cluster. Those runs are PySCF's, all-electron and scalar-relativistic (X2C), with density fitting and no counterpoise correction. The functionals are in x2c-TZVPPall with added diffuse functions, and the VV10 and rVV10 terms are evaluated on densities that were converged without them. Whatever the cluster leaves out, such as most of a molecule's binding by dispersion, stays the hybrid's. As a test of the cut, the change from r²SCAN+rVV10 to HSE06-D3(BJ) in the barrier differs by 0.00 eV between cluster and slab, or 0% of that value. In six steps of deposition, ωB97M-V's values on a cluster lay a mean 0.07 eV (6%) from its values on the whole slab in our DFT code, mostly binding more, and 0.19 eV (25%) for one adsorption.", "zero_point_terms": "They are harmonic, from the vibrations of 10 atoms at and around the reacting bonds, with all the others held. DFT's are from central differences of 0.03 Å, which soften the turning of an X–H, so that a free H₂'s or HF's reads up to about 200i cm⁻¹. "}, "known_errors": ["Where 17 saddles from the same search were set against experiments, mostly for small molecules on silicon and metals, r²SCAN+rVV10's energy from the gas was off by 0.38 eV on average (70% of their mean size), and too low in 16. Against seven measured activation energies of eliminations from silanes, halodisilanes and germanes in the gas, r²SCAN+rVV10 with zero-point terms was off by 0.18 eV on average (8%), and missed our mark on the changes between like reactions (0.28 eV off, or about 100% of their mean size). On those molecules ωB97M-V (7%) and CCSD(T) (5%) met our marks. The highest step of one atom's removal didn't predict the measured activation energies of eight whole etches of Si and SiO₂, and missed our mark. Three of those, all by halogens or their atoms, had a stage for which no path to a stable product was found, and the other five were off by 0.8 eV on average (about 80%). These checks, and any counts of repeated searches, are from calculations in our DFT code, another code. The quickest 26 of 28 steps that were searched afresh in both codes had the same sort of outcome, though in one a search found only a part of the path. Their r²SCAN+rVV10 barriers and other energies differed by a mean 0.018 eV (under 2%), and by at most 0.05 eV but for two reaction energies (0.13 and 0.28 eV), whose searches probably found different products. The other 2 weren't compared.", "In a random 44 steps with a whole barrier, a harder search from another seed moved that by a mean 0.04 eV (3%), and lowered no highest saddle by over 0.05 eV, but in two it found only a barrier 0.3 or 0.5 eV (5 or 48%) higher. Of eight with a partial or stray path, it lowered one by 1.05 eV (75% of those barriers' mean). Of 11 with no barrier, it gave a saddle in one. ", "Energies are electronic ones, extrapolated to no smearing, with no zero-point, thermal or entropy terms and no spin–orbit coupling. They hold for this slab and coverage, and the slab's size wasn't varied for this case.", "A surface that earlier steps prepared may not be in its lowest form. "], "doubts": ["In this step both of the molecule's halves form new bonds. A step in which one atom is taken and the rest escapes as a radical wasn't searched, and may be easier.", "The crystal's own narrow channels run straight through the slab, to its held back.", "Some of these results are doubtful; see the notes after them."], "reacting_bonds": {"mechanism_searched": "The reacting Si atom gains F, and the N atom from which it parts gains NO.", "site_and_mechanism": "directly", "bonds_to_form": ["Si85–F162", "N94–N163"], "bonds_to_break": ["F162–N163", "Si85–N94"]}, "outcome": "Three saddles were found on the path.", "values": [{"quantity": "barrier", "definition": "The energy of saddle 1 less that of the adsorbed complex. It's the path's largest rise from a minimum to a later saddle. The path itself starts 0.35 eV above the latter, and no barrier between those two was calculated. Each method takes its own largest such value, among the sound states that it calculated, so in ωB97M-V on a cluster it's from the adsorbed complex to saddle 2.", "eV": {"HSE06-D3(BJ)": 0.6, "rev-vdW-DF2": 0.51, "RPBE": 0.94, "ωB97M-V on a cluster": 0.53}}, {"quantity": "saddle's energy from the gas", "definition": "The energy of saddle 1 less that of the reactants apart. It's negative where the saddle lies below the gas's level. Each method takes its own largest such value, among the sound states that it calculated, so in ωB97M-V on a cluster it's from the reactants apart to saddle 2.", "eV": {"r²SCAN+rVV10": -0.01, "HSE06-D3(BJ)": 0.37, "rev-vdW-DF2": 0.1, "RPBE": 1.0, "ωB97M-V on a cluster": 0.3}}, {"quantity": "reverse barrier", "definition": "The energy of saddle 1 less that of intermediate 4. It's the largest such rise on the way back from the path's end. Each method takes its own largest such value, among the sound states that it calculated, so in RPBE it's from the path's end to saddle 1; and in ωB97M-V on a cluster it's from intermediate 4 to saddle 2.", "eV": {"r²SCAN+rVV10": 1.54, "HSE06-D3(BJ)": 1.87, "rev-vdW-DF2": 1.45, "RPBE": 1.93, "ωB97M-V on a cluster": 1.74}}, {"quantity": "largest rise", "definition": "Each method's own largest rise from one state to a later one, between the reactants and the products, among the states that it calculated. In r²SCAN+rVV10 it's from the adsorbed complex to saddle 1.", "eV": {"HSE06-D3(BJ)": 0.6, "rev-vdW-DF2": 0.51, "RPBE": 1.0, "ωB97M-V on a cluster": 0.53}}, {"quantity": "adsorption energy", "definition": "The energy of the adsorbed complex less that of the reactants apart. It's negative where the gas binds, before it reacts. Only places near the reacting sites were searched.", "eV": {"r²SCAN+rVV10": -0.47, "HSE06-D3(BJ)": -0.23, "rev-vdW-DF2": -0.41, "RPBE": 0.07, "ωB97M-V on a cluster": -0.23}}, {"quantity": "reaction energy", "definition": "The energy of the products apart less that of the reactants apart. It's negative where the step releases energy. The surface after was relaxed from this path's end, and may not be in its lowest form.", "eV": {"r²SCAN+rVV10": -1.12, "HSE06-D3(BJ)": -1.1, "rev-vdW-DF2": -1.05, "RPBE": -1.22, "ωB97M-V on a cluster": -1.04}}, {"quantity": "reaction energy to the lowest product found", "definition": "The same equation's energy, to the lowest product of a separate search over sites and conformers, which a learned potential proposed and DFT relaxed. No path to that product was calculated. This case's series take this value. Its route or site: directly. In it N94 is bonded to N163, Si91 and Si88; N163 is bonded to O164 and N94.", "eV": {"r²SCAN+rVV10": -1.22, "HSE06-D3(BJ)": -1.23, "rev-vdW-DF2": -1.15, "RPBE": -1.29}, "agreement": "The slab's 3 methods with dispersion agree on the sign, and span 0.08 eV, or 7% of r²SCAN+rVV10's value. RPBE, without dispersion, has the same sign as r²SCAN+rVV10."}, {"quantity": "reaction energy before anything leaves", "definition": "The energy of the path's end less that of the reactants apart.", "eV": {"r²SCAN+rVV10": -1.4, "HSE06-D3(BJ)": -1.34, "rev-vdW-DF2": -1.23, "RPBE": -0.92, "ωB97M-V on a cluster": -1.29}}, {"quantity": "desorption energy of what leaves", "definition": "The energy of the products apart less that of the path's end. It includes the surface's relaxation afterwards, and no barrier to it was searched for.", "eV": {"r²SCAN+rVV10": 0.28, "HSE06-D3(BJ)": 0.24, "rev-vdW-DF2": 0.17, "RPBE": -0.3, "ωB97M-V on a cluster": 0.25}}], "notes": ["Where two minima follow each other on the path, the saddle between them wasn't located. They can differ in conformation or in bonding.", "Si85–N94 parted between intermediate 3 and intermediate 4, along a rough scan that rose by 0.02 eV at most and stayed below the highest saddle."], "states": {"about": "All of these are r²SCAN+rVV10's, unless a key names another method. An atom's number is its place in the cell, and a bonded neighbour is any atom within about 1.3 times the sum of the covalent radii, which at a saddle can be a mere contact. Energies count from the surface before the step, with any arriving gas far away. An imaginary wavenumber is from DFT's curvature along a direction that the optimiser's model gave, so its size is roughly a lower limit. Stiff vibrations are the harmonic ones above 1300 cm⁻¹, of the atoms around the reacting bonds alone. A slab's gap and edges are those of the whole thin slab at its k-points, surface states and underside included, so they aren't the material's own. Where a molecule has no bound empty level, its LUMO is a state of its box. The dipole is the whole cell's, and is positive where its positive end is on top. Bader's charges are from VASP's smooth valence density, in basins that critic2 found, and in tests lay up to 0.23 e from those of our DFT code (about 6% of Si's, and 10% of H's). ", "in_order": [{"state": "the surface before the step", "is": "a minimum", "lengths_Å": {"Si85–N94": 1.74}, "bonded_neighbours_Å": {"Si85": "F157 1.61, F160 1.62, F158 1.64, N94 1.74, N148 2.06", "N94": "Si91 1.72, Si85 1.74, Si88 1.74"}, "bader_charges_e": {"Si85": 3.22, "N94": -2.29}, "gap_eV": {"r²SCAN+rVV10": 4.07, "HSE06-D3(BJ)": 4.6}, "band_edges_from_the_vacuum_eV": {"r²SCAN+rVV10": {"highest_filled": -4.97, "lowest_empty": -0.9}, "HSE06-D3(BJ)": {"highest_filled": -5.58, "lowest_empty": -0.98}}, "dipole_e_Å": 0.16}, {"state": "the arriving gas", "is": "a molecule of NOF", "lengths_Å": {"F162–N163": 1.54}, "stiff_vibrations_per_cm": [1976], "bonded_neighbours_Å": {"F162": "N163 1.54", "N163": "O164 1.13, F162 1.54"}, "bader_charges_e": {"F162": -0.39, "N163": 0.9}, "homo_lumo_gap_eV": {"r²SCAN+rVV10": 4.02, "HSE06-D3(BJ)": 5.59}}, {"state": "the adsorbed complex", "is": "a minimum off the path, the lowest that was found with the gas whole, which may lie at another site", "energy_eV": -0.47, "lengths_Å": {"F162–N163": 1.68, "N163–N141": 2.61, "F162–H152": 2.17}, "stiff_vibrations_per_cm": [2004], "bonded_neighbours_Å": {"N141": "H147 1.01, H142 1.01, Si90 1.74", "H152": "N149 1.01", "F162": "N163 1.68", "N163": "O164 1.12, F162 1.68"}, "bader_charges_e": {"N141": -1.6, "H152": 0.49, "F162": -0.51, "N163": 0.87, "sum over the atoms from the gas": -0.14}, "gap_eV": {"r²SCAN+rVV10": 0.9, "HSE06-D3(BJ)": 1.93}, "dipole_e_Å": 0.0}, {"state": "the path's start", "is": "a minimum", "energy_eV": -0.12, "lengths_Å": {"Si85–F162": 3.79, "N94–N163": 3.76, "F162–N163": 1.68, "Si85–N94": 1.69}, "other_bonds_since_the_reactants": "Si85–N148 parted"}, {"state": "saddle 1", "is": "a saddle", "lengths_Å": {"Si85–F162": 2.84, "N94–N163": 3.87, "F162–N163": 1.74, "Si85–N94": 1.69}, "angles_deg": {"N163–F162–Si85": 95, "N94–Si85–F162": 88, "F162–N163–N94": 56, "Si85–N94–N163": 63}, "stiff_vibrations_per_cm": [1981], "bonded_neighbours_Å": {"Si85": "F157 1.58, F158 1.59, F160 1.60, N94 1.69", "N94": "Si85 1.69, Si91 1.78, Si88 1.79", "F162": "N163 1.74", "N163": "O164 1.12, F162 1.74"}, "bader_charges_e": {"Si85": 3.22, "N94": -2.29, "F162": -0.56, "N163": 0.88}, "gap_eV": {"r²SCAN+rVV10": 1.58, "HSE06-D3(BJ)": 2.6}, "dipole_e_Å": 0.14, "other_bonds_since_the_reactants": "Si85–N148 parted"}, {"state": "intermediate 1", "is": "a minimum", "energy_eV": -0.61, "lengths_Å": {"Si85–F162": 1.71, "N94–N163": 4.79, "F162–N163": 2.45, "Si85–N94": 1.78}, "stiff_vibrations_per_cm": [1992], "bonded_neighbours_Å": {"Si85": "F157 1.62, F158 1.63, F160 1.68, F162 1.71, N94 1.78", "N94": "Si91 1.74, Si88 1.74, Si85 1.78", "F162": "Si85 1.71", "N163": "O164 1.12"}, "bader_charges_e": {"Si85": 3.25, "N94": -2.29, "F162": -0.86, "N163": 0.83}, "gap_eV": {"r²SCAN+rVV10": 0.76, "HSE06-D3(BJ)": 1.71}, "dipole_e_Å": 0.12, "other_bonds_since_the_reactants": "Si85–N148 parted"}, {"state": "intermediate 2", "is": "a minimum", "energy_eV": -0.47, "lengths_Å": {"Si85–F162": 1.71, "N94–N163": 4.22, "F162–N163": 2.56, "Si85–N94": 1.79}, "other_bonds_since_the_reactants": "Si85–N148 parted"}, {"state": "saddle 2", "is": "a saddle", "energy_eV": -0.21, "lengths_Å": {"Si85–F162": 1.71, "N94–N163": 3.49, "F162–N163": 2.34, "Si85–N94": 1.87}, "angles_deg": {"N163–F162–Si85": 111, "N94–Si85–F162": 89, "F162–N163–N94": 46, "Si85–N94–N163": 70}, "stiff_vibrations_per_cm": [2066], "bonded_neighbours_Å": {"Si85": "F157 1.63, F158 1.63, F160 1.68, F162 1.71, N94 1.87", "N94": "Si88 1.74, Si91 1.74, Si85 1.87", "F162": "Si85 1.71", "N163": "O164 1.11"}, "bader_charges_e": {"Si85": 3.24, "N94": -2.26, "F162": -0.83, "N163": 0.91}, "gap_eV": {"r²SCAN+rVV10": 0.9, "HSE06-D3(BJ)": 1.82}, "dipole_e_Å": -0.26, "other_bonds_since_the_reactants": "Si85–N148 parted"}, {"state": "intermediate 3", "is": "a minimum", "energy_eV": -0.3, "lengths_Å": {"Si85–F162": 1.7, "N94–N163": 3.22, "F162–N163": 2.66, "Si85–N94": 2.02}, "other_bonds_since_the_reactants": "Si85–N139 formed, and Si85–N148 parted"}, {"state": "intermediate 4", "is": "a minimum", "energy_eV": -1.55, "lengths_Å": {"Si85–F162": 1.61, "N94–N163": 1.36, "F162–N163": 4.8, "Si85–N94": 3.82}, "stiff_vibrations_per_cm": [1529], "bonded_neighbours_Å": {"Si85": "F157 1.60, F162 1.61, F160 1.61, F158 1.62, N139 2.03", "N94": "N163 1.36, Si88 1.78, Si91 1.81", "F162": "Si85 1.61", "N163": "O164 1.22, N94 1.36"}, "bader_charges_e": {"Si85": 3.27, "N94": -1.35, "F162": -0.85, "N163": 0.32}, "gap_eV": {"r²SCAN+rVV10": 2.6, "HSE06-D3(BJ)": 3.79}, "dipole_e_Å": -0.31, "other_bonds_since_the_reactants": "Si85–N139 formed, and Si85–N148 parted"}, {"state": "saddle 3", "is": "a saddle", "energy_eV": -1.38, "lengths_Å": {"Si85–F162": 1.57, "N94–N163": 1.35, "F162–N163": 4.6, "Si85–N94": 4.32}, "angles_deg": {"N163–F162–Si85": 71, "N94–Si85–F162": 101, "F162–N163–N94": 94, "Si85–N94–N163": 82}, "stiff_vibrations_per_cm": [1492], "bonded_neighbours_Å": {"Si85": "F160 1.56, F157 1.57, F162 1.57, F158 1.58", "N94": "N163 1.35, Si88 1.81, Si91 1.81", "F162": "Si85 1.57", "N163": "O164 1.23, N94 1.35"}, "bader_charges_e": {"Si85": 3.29, "N94": -1.31, "F162": -0.84, "N163": 0.29}, "gap_eV": {"r²SCAN+rVV10": 2.65, "HSE06-D3(BJ)": 3.83}, "dipole_e_Å": 0.16, "other_bonds_since_the_reactants": "Si85–N148 parted"}, {"state": "the path's end", "is": "a minimum", "energy_eV": -1.4, "lengths_Å": {"Si85–F162": 1.57, "N94–N163": 1.34, "F162–N163": 4.2, "Si85–N94": 4.57}, "stiff_vibrations_per_cm": [1479], "bonded_neighbours_Å": {"Si85": "F160 1.56, F157 1.56, F162 1.57, F158 1.57", "N94": "N163 1.34, Si91 1.81, Si88 1.81", "F162": "Si85 1.57", "N163": "O164 1.23, N94 1.34"}, "bader_charges_e": {"Si85": 3.29, "N94": -1.3, "F162": -0.83, "N163": 0.29}, "gap_eV": {"r²SCAN+rVV10": 2.64, "HSE06-D3(BJ)": 3.82}, "dipole_e_Å": 0.28, "other_bonds_since_the_reactants": "Si85–N148 parted"}, {"state": "the surface after the step", "is": "a minimum", "lengths_Å": {"N94–N163": 1.34}, "stiff_vibrations_per_cm": [1466], "bonded_neighbours_Å": {"N94": "N163 1.34, Si91 1.81, Si88 1.81", "N163": "O164 1.23, N94 1.34"}, "bader_charges_e": {"N94": -1.3, "N163": 0.28}, "gap_eV": {"r²SCAN+rVV10": 2.69, "HSE06-D3(BJ)": 3.87}, "band_edges_from_the_vacuum_eV": {"r²SCAN+rVV10": {"highest_filled": -4.72, "lowest_empty": -2.03}, "HSE06-D3(BJ)": {"highest_filled": -5.33, "lowest_empty": -1.46}}, "dipole_e_Å": 0.37}, {"state": "the leaving gas", "is": "a molecule of SiF₄", "lengths_Å": {"Si85–F162": 1.56}, "bonded_neighbours_Å": {"Si85": "F160 1.56, F158 1.56, F157 1.56, F162 1.56", "F162": "Si85 1.56"}, "bader_charges_e": {"Si85": 3.3, "F162": -0.82}, "homo_lumo_gap_eV": {"r²SCAN+rVV10": 10.5, "HSE06-D3(BJ)": 11.51}}]}, "structures": {"about": "Positions in Å of the reacting groups and the atoms that hold them, with the vacuum along +z. The minima and saddles are r²SCAN+rVV10's. The slab is periodic in its plane, so two bonded atoms may be printed a cell apart.", "the path's start": "Si85 2.00 3.61 15.25; Si88 3.98 4.04 13.11; Si91 1.16 5.27 13.08; N94 2.27 4.00 13.63; F157 0.74 2.74 15.64; F158 3.22 2.72 15.77; F160 2.06 4.82 16.28; F162 3.73 0.25 14.88; N163 2.06 0.44 14.82; O164 1.60 -0.12 15.68", "saddle 1": "Si85 2.15 3.60 15.32; Si88 4.00 4.07 13.11; Si91 1.17 5.24 13.11; N94 2.31 4.00 13.68; F157 0.92 2.70 15.71; F158 3.45 2.95 15.96; F160 2.02 4.88 16.27; F162 2.87 0.94 14.61; N163 1.23 0.37 14.48; O164 0.97 -0.15 15.45", "saddle 2": "Si85 2.45 3.50 15.39; Si88 3.91 4.03 13.05; Si91 1.15 5.21 13.14; N94 2.26 3.95 13.58; F157 0.95 3.03 15.82; F158 3.34 3.26 16.73; F160 2.29 5.11 15.82; F162 2.90 1.91 14.93; N163 1.06 0.72 14.12; O164 0.55 0.29 15.01", "saddle 3": "Si85 3.99 6.59 16.46; Si88 4.01 4.04 13.06; Si91 1.07 5.23 13.10; N94 2.27 3.94 13.52; F157 2.65 5.83 16.22; F158 3.67 7.64 17.59; F160 4.47 7.46 15.24; F162 5.12 5.69 17.06; N163 2.29 3.08 14.56; O164 1.29 2.95 15.25", "the path's end": "Si85 3.78 6.59 16.91; Si88 4.01 4.05 13.06; Si91 1.07 5.23 13.09; N94 2.26 3.93 13.52; F157 2.46 6.30 16.12; F158 3.37 7.46 18.15; F160 4.82 7.41 16.09; F162 4.41 5.26 17.45; N163 2.29 3.08 14.55; O164 1.29 2.95 15.26"}, "notes_on_the_results": {"doubts": ["By the path's start, Si85–N148 parted too. The equation doesn't show that, and the energies include it."]}, "run_times": ["search for the lowest product with the learned potential PET-MAD and D3(BJ), 4 runs (159 to 164 atoms): 529 to 945 s each on 16 vCPUs (AMD EPYC).", "relaxations with the learned potential PET-MAD and D3(BJ) (161 atoms): 590 s on 8 vCPUs (Intel Xeon).", "search for the step's paths with the learned potential PET-MAD and D3(BJ) (164 atoms): 9,507 s on 16 vCPUs (AMD EPYC).", "starts for a second search with the learned potential PET-MAD and D3(BJ) (164 atoms): 815 s on 8 vCPUs (AMD EPYC).", "searches for saddles and their ends with a learned potential, and not DFT (164 atoms): 250 s on one shared H100.", "single points on a second search's paths with the learned potential PET-MAD and D3(BJ) (164 atoms): 190 s on 4 vCPUs (AMD EPYC).", "first guesses at the step's saddles with the learned potential PET-MAD and D3(BJ) (164 atoms): 427 s on 16 vCPUs (Intel Xeon).", "relaxations with a learned potential, and not DFT (159 atoms): 32 s on one shared H100.", "checks of the proposed structures with the learned potential PET-MAD and D3(BJ) (164 atoms): 44 s on 8 vCPUs (Intel Xeon).", "single points of a molecule or a capped cluster in HSE06-D3(BJ), ωB97M-V, r²SCAN+rVV10, in a triple-zeta basis, in PySCF, 4 runs (3 to 17 atoms): 19 to 140 s each on 8 vCPUs (AMD EPYC, Intel Xeon).", "single points of a molecule or a capped cluster in HSE06-D3(BJ), ωB97M-V, r²SCAN+rVV10, in a triple-zeta basis, in PySCF, 7 runs (20 atoms): 121 to 708 s each on 16 vCPUs (AMD EPYC, Intel Xeon)."]}